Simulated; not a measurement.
{"formula": "GaRuO4", "space_group": "P2_1/c", "property": "relaxed structure and formation energy", "method": {"name": "r²SCAN", "program": "dft", "known_error": "On oxides and halides in our tests, it missed measured formation enthalpies by 0.07 eV per atom and volumes by 1% on average. Its competing phases and elements may have used one too. Put on one zero, their energies agreed within 0.13 meV per atom in nine of ten, but about one magnetic run in fifty ended in another state."}, "notes": ["A learned potential took the relaxation's first steps, and DFT finished it. No distortion of lower symmetry was looked for, except any that an order of spins or orbitals brings, so the crystal may be unstable against one.", "The hull is built from a list of measured and predicted phases of these elements, in the same method. Most of those were relaxed by a learned potential and then loosely by DFT, which in a few left the potential's cell as it was.", "In our tests the cohesive energies of 22 transition metals missed by 0.4 eV per atom on average, and a compound carries its elements' errors in proportion.", "A label such as O1 counts that element's sites, in the structure's order.", "Our list of phases has no other structure of this formula, so none was compared.", "Its gap is called direct or indirect in the zone of the magnetic cell, which is twice as large as the crystal's primitive cell and folds its bands.", "The calculation leaves out spin–orbit coupling, which is strong on Ru, and can change or remove the moments, and with them the order and any gap.", "r²SCAN can choose the wrong magnetic order, or give one to a crystal that really has none."], "caution": "Some of these results are doubtful; see the notes after them.", "structure": {"cell": {"a": 5.458, "b": 4.537, "c": 5.451, "beta": 113.34}, "sites": [["Ga", "2a", 0, 0, 0], ["Ru", "2d", 0.5, 0, 0.5], ["O", "4e", 0.1587, 0.1931, 0.3536], ["O", "4e", 0.3501, 0.7016, 0.6594]], "relaxed_in": "r²SCAN", "before_relaxation": {"source": "a calculated one from the Alexandria database", "space_group": "P2_1/c", "cell": {"a": 5.517, "b": 4.567, "c": 5.506, "beta": 112.51}, "sites": [["Ga", "2a", 0, 0, 0], ["Ru", "2d", 0.5, 0, 0.5], ["O", "4e", 0.1582, 0.1922, 0.3504], ["O", "4e", 0.3518, 0.7057, 0.658]]}}, "values": {"formation_energy_eV_per_atom": -1.465, "energy_above_hull_meV_per_atom": 5, "cohesive_energy_eV_per_atom": 4.88, "band_gap_eV": 0.47, "gap_is_direct": false, "least_direct_gap_eV": 0.5, "density_g_per_cm3": 6.29, "volume_Å3_per_atom": 10.33, "magnetic_order": "antiferromagnetic", "kind_of_order_is_decided_in_this_method": true, "net_moment_μB_per_formula_unit": 0.0, "dimensions_of_bonding": 3, "is_polar": false, "nearest_neighbours_Å": {"Ru–O": 1.92, "Ga–O": 1.97}, "neighbours": {"Ga": "6 O (2 at 1.97 and 4 at 1.98 Å) [GaO₆ octahedron, angles 79 to 101°]", "Ru": "6 O (2 at 1.92, 2 at 1.94 and 2 at 1.95 Å) [RuO₆ octahedron, angles 81 to 99°]", "O1": "1 Ru at 1.92 Å and 2 Ga at 1.97 and 1.98 Å", "O2": "2 Ru at 1.94 and 1.95 Å and 1 Ga at 1.98 Å"}, "shortest_distances_of_other_pairs_Å": {"Ga–Ru": 3.0, "Ga–Ga": 3.55, "Ru–Ru": 3.55}, "lowest_mixture_of_other_formulas": [{"formula": "Ru2O5", "space_group": "C2/c", "share_of_atoms": 0.583, "formation_energy_eV_per_atom": -1.031, "structure_is_from": "Alexandria"}, {"formula": "Ga2O3", "space_group": "C2/m", "share_of_atoms": 0.417, "formation_energy_eV_per_atom": -2.087, "structure_is_from": "the Materials Project"}], "energy_above_that_mixture_meV_per_atom": 5}, "notes_on_the_results": {"notes": ["Through its 6 O, Ga shares edges with 2 Ru, and corners with 4 Ga (Ga–O–Ga 128°) and 4 Ru. Through its 6 O, Ru shares edges with 2 Ga, and corners with 4 Ga and 4 Ru (Ru–O–Ru 131°).", "The formation energy is relative to α-Ga, hcp Ru and O₂ molecules.", "Without a U, the gap in r²SCAN of a compound with moments on an open d shell can be several times too narrow."]}, "run_times": {"relaxation_and_ground_state": ["The learned potential PET-MAD, first guess at the structure, which DFT may not use (12 atoms): 12 s on 4 vCPUs (AMD EPYC).", "r²SCAN single point, 2 runs (12 atoms): 8 s (72 k-points, spin-polarised) and 9 s (216 k-points, light settings) on 4 vCPUs (AMD EPYC).", "r²SCAN single point, 14 runs (spin-polarised): from 6 s (12 atoms, 216 k-points, light settings) to 22 s (12 atoms, 672 k-points) on 16 vCPUs (AMD EPYC), summing to 2.8 min.", "r²SCAN relaxation, 3 runs (spin-polarised): from 15 s (24 atoms, 80 k-points, 6 steps) to 25 s (24 atoms, 90 k-points, 6 steps) on 16 vCPUs (AMD EPYC), summing to 63 s.", "r²SCAN single point with band energies, 3 runs (24 atoms, 168 k-points, spin-polarised): from 17 s (bands at 30 k-points) to 33 s (bands at 154 k-points) on 16 vCPUs (AMD EPYC), summing to 71 s.", "Together these used 82 vCPU-minutes."]}}